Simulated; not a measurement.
{"formula": "Y3GeC", "space_group": "Cmcm", "property": "orbital make-up of the electronic states", "method": {"name": "r²SCAN, with Löwdin's projections of the states", "program": "our DFT code", "known_error": "In our tests on 61 crystals, our DFT code and VASP agreed within 0.05 eV on a centre and 1 point on a share nine times in ten, but another choice of orbitals often changes a share by 10 to 60% of itself, and typically moves a centre by 0.1 eV, or by 0.3 for an early metal's d and 0.7 for a metal's p."}, "notes": ["Our DFT code projects the states on free atoms' orbitals, made orthogonal by Löwdin's method, and our own script averages over energy, so counts and shares are approximate.", "A shell's centre is the mean energy of the middle 80% of its filled states, over all its element's atoms, and its marks are the means around their 10% and 90% points. Its count includes its share of the bonds, so a formally empty shell has one too.", "Energies are from the Fermi level, and states are counted down to −17 eV. A shell may have gaps between its marks, so its centre is a mean and needn't be a level. Weight in a distant band can pull a mark far out, and the centre too.", "Densities of states are of both spins, and are converged to about 5%, except beside narrow peaks and in dips. Those at the Fermi level are averaged over about 0.1 eV, so beside a steep edge they take in its tail.", "The rest of the states lies in shells that aren't named, such as most elements' outer s, or in no orbital, as between the atoms. Most metals' empty p shells aren't projected on, so their neighbours' counts and shares take in part of that weight.", "The d shell of Y is wide enough to take in part of the neighbours' states, so its weight in the filled states and at the Fermi level can be too high.", "The remaining notes are on the crystal's structure and ground state.", "r²SCAN can give a metal moments that are too large, or that the real one lacks, and can choose the wrong order."], "structure": {"cell": {"a": 3.735, "b": 12.46, "c": 9.543}, "sites": [["Y", "4c", 0, 0.0596, 0.25], ["Y", "8f", 0, 0.3727, 0.0534], ["Ge", "4c", 0, 0.7471, 0.25], ["C", "4a", 0, 0, 0]], "relaxed_in": "r²SCAN", "starting_structure": "a calculated one from the Alexandria database"}, "values": {"filled_shells": {"Y 4d": {"electrons_per_atom": 1.9, "centre_eV": null, "lower_mark_eV": null, "upper_mark_eV": -0.6}, "Ge 4s": {"electrons_per_atom": 1.4, "centre_eV": -8.31, "lower_mark_eV": -8.7, "upper_mark_eV": -6.8}, "Ge 4p": {"electrons_per_atom": 3.2, "centre_eV": -2.06, "lower_mark_eV": -3.5, "upper_mark_eV": -1.0}, "C 2p": {"electrons_per_atom": 3.4, "centre_eV": -1.96, "lower_mark_eV": -3.2, "upper_mark_eV": -1.2}}, "states_at_the_fermi_level_per_eV_per_atom": 0.38, "mean_states_per_eV_per_atom_in_ranges_from_the_fermi_level": {"−1.5 to 0 eV": 0.52, "−0.3 to 0 eV": 0.3, "0 to 0.3 eV": 0.61, "0 to 1.5 eV": 0.61}, "shares_at_the_fermi_level_percent": {"Y 4d": 79, "Ge 4p": 11, "C 2p": 3, "Ge 4s": 1, "the rest": 7}, "states_at_the_fermi_level_per_eV_per_atom_of_its_element": {"Y 4d": 0.49, "Ge 4s": 0.01, "Ge 4p": 0.21, "C 2p": 0.053}}, "ground_state": {"method": "r²SCAN", "program": "our DFT code", "energy_above_hull_meV_per_atom": 12, "magnetic_order": "ferromagnetic", "kind_of_order_is_decided_in_this_method": false}, "notes_on_the_results": {"notes": ["Part of Y 4d lies far down, among the s bands, which pull its lower mark down to −7.1 eV, and can pull its centre too, which comes out at −2.18 eV, so neither is given as a value.", "Within 1.5 eV of the Fermi level the density of states, per eV and atom and averaged over about 0.1 eV, is highest (1.39) at the lower end of that range. Within 1.5 eV of the Fermi level it is lowest (0.19) at −0.45 eV."]}, "run_times": {"this_property": ["Our DFT code, r²SCAN single point with density of states (10 atoms, 400 k-points, 2,268-point k-mesh for the density of states, spin-polarised): 97 s on 16 vCPUs (AMD EPYC)."]}}